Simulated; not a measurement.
{"formula": "FeNiP", "space_group": "P4/nmm", "property": "plasma frequency and Fermi velocity", "method": {"name": "r²SCAN", "program": "The DFT code and BoltzTraP2 26.3.1", "known_error": "In our tests on 28 metals, its plasma frequencies missed the measured ones by 13% in the median and were mostly too high, most of all in the magnets Fe and FeSn, at 1.7 and 2.6 times the measured."}, "notes": ["BoltzTraP2 interpolated the bands from 288 irreducible k-points. The sums over the Fermi surface are at 300 K, without spin–orbit coupling. The plasma frequency is Drude's, unscreened. All electrons are taken to have one mean free path λ, which isn't calculated. Correlations that make electrons heavier are left out.", "These are the figures of the magnetic order that is given, and can change much with that order.", "The remaining notes are on the crystal's structure and ground state.", "r²SCAN puts the magnetic metals Cr, Fe and Co too low in energy beside many of their compounds, so one that has been made can seem unstable, most of all where that element is among its competing phases.", "In square sheets of Fe in tetrahedra, r²SCAN gives moments that are too large, and often a gap. Real crystals with such sheets are mostly metals, with smaller moments or, as in FeSe and LiFeAs, no magnetic order.", "r²SCAN can give a metal moments that are too large, or that the real one lacks, and can choose the wrong order."], "caution": "The crystal's structure or ground state is in some doubt; see the notes after the results.", "structure": {"origin_choice": 2, "cell": {"a": 3.437, "c": 5.771}, "sites": [["Fe", "2a", 0.75, 0.25, 0], ["Ni", "2c", 0.25, 0.25, 0.3655], ["P", "2c", 0.25, 0.25, 0.7379]], "relaxed_in": "r²SCAN", "starting_structure": "a calculated one from the Alexandria database"}, "values": {"plasma_frequency_eV": 3.02, "rms_fermi_velocity_1e5_m_per_s": 3.23, "resistivity_times_mean_free_path_1e-16_ohm_m2": 19.0, "lowest_plasma_frequency_eV": 2.33, "highest_plasma_frequency_eV": 3.31, "resistivity_times_mean_free_path_along_best_axis_1e-16_ohm_m2": 15.8, "resistivity_times_mean_free_path_along_worst_axis_1e-16_ohm_m2": 31.8, "spin_polarisation_of_current_percent": 18}, "ground_state": {"method": "r²SCAN", "program": "dft", "energy_above_hull_meV_per_atom": 101, "magnetic_order": "ferrimagnetic"}, "notes_on_the_results": {"notes": ["The plasma frequency is 3.31 eV in the ab plane and 2.33 along c, with a root mean square of 3.02.", "The resistivity times λ is 15.8 × 10⁻¹⁶ Ω m² in the ab plane and 31.8 along c, with a harmonic mean of 19.0.", "The mean plasma frequency is 2.32 eV for the majority spin and 1.93 eV for the minority spin, which add in squares. In these sums the two spins have 0.25 and 0.13 states per eV and atom, with root-mean-square velocities of 3.08 and 3.48 × 10⁵ m/s. With one relaxation time, the current's spin polarisation is 18%, in favour of the majority spin.", "The remaining notes are on the crystal's structure and ground state.", "The crystal lies 101 meV per atom above another structure of this formula, one built by analogy with a form of FeCoP, in space group Pnma.", "Another structure of this formula, one from the Materials Project in space group P-62m, lies 89 meV per atom below the crystal."]}, "run_times": {"this_property": ["r²SCAN single point with band energies, 3 runs (6 atoms, 1,568 k-points, spin-polarised): from 10 s (bands at 320 k-points) to 16 s (bands at 115 k-points) on 16 vCPUs, summing to 38 s.", "BoltzTraP2, band interpolation and Boltzmann transport, 2 runs (6 atoms, 10 bands): 15 s (115 irreducible k-points) and 16 s (288 irreducible k-points) on 4 vCPUs (AMD EPYC).", "Together these used 12 vCPU-minutes."]}}